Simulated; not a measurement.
{"series": "H on the dangling bonds in a stack of SiO₂ on 3C-SiC(001)", "what_changes": "the site", "about": "These values are gathered from the members' own records, and the series may have further members that aren't given here. A pair of members is compared in the methods that have both. The methods disagree on it if two put it in opposite orders, each by more than any stated margin, and it's otherwise too close to tell if one is within that margin. Signs are counted likewise. A percentage is null where the mean size is within the margin. Agreement between methods doesn't show that they're right.", "quantities": [{"quantity": "the binding energy against the free atoms or radicals, in eV, with the Fermi level at mid-gap in 3C-SiC", "methods_and_checks": ["Plane-wave PAW DFT, with waves that fade out about a cutoff of 510 eV and end at 561, the one k-point (¼, ¼, ¼) and 0.01 eV of Gaussian smearing. The meta-GGA r²SCAN and the screened hybrid HSE06 each relaxed all the atoms, at a fixed lattice. The learned potential PET-MAD proposed the forms. Each defect is in its lowest held charge, and a group such as OH is whole unless a note says otherwise. A layer's band edges are calculated apart, in the same functional on a k-mesh, and lined up by the potential at its inner atoms. They are the bulk material's, and lack a thin layer's confinement, though a monolayer's are those of the lone sheet. A crystal's have r²SCAN's shift from spin–orbit coupling, which nothing else has, and a glass's lie in the tails of its bands. Against 10 measured activation energies of H₂'s reaction with dangling bonds and of the H's loss, with zero-point terms, HSE06 was 0.35 eV off on average (16% of their size). That missed our marks, but beat predicting no change between like cases. The others' mean misses were: HISS 0.36 eV (17%), r²SCAN 0.39 eV (18%). At the Si and Ge of a channel, its barriers counted from H₂ in the gas were on average 0.33 eV too low (21%), and its energies to free an H atom 0.48 eV too high (18%). Some of the measured barriers count from H₂ dissolved in the oxide, which could move that first error by 0.1 eV (6%) either way. Those are all in Si, SiGe, SiC or SiO₂, and no other material's, passivant's or step's energy was checked. r²SCAN's anharmonic X–H stretches were on average 2.6% from 12 measured ones, some of them on free surfaces. That failed our check, as it did no better between like cases than predicting no change. Against 10 measured levels of dangling bonds at Si and SiC under SiO₂, HSE06 was 0.58 eV off on average (28% of the gap). That failed our check, as it did no better between like cases than predicting no change. On Si its +1/0 levels were on average 0.31 eV too low (28%), and its 0/−1 levels 0.13 eV too high (12%). On SiC those of a C adatom over a second-layer C, which may not be the measured centre, were 2.01 eV too high (62%). On the hollow site, which was tried afterwards, its +1/0 level was 0.43 eV too low (13%), and its 0/−1 level 0.92 eV too high (28%). Against 46 measured levels of main-group defects in bulk crystals, placed in the middle of such stacks' channels, HSE06 gave a value for 43, and was 0.13 eV off on average (7% of the gap). That missed our marks, but beat predicting no change between like cases. Against 24 measured levels of transition metals placed likewise, HSE06 was 0.18 eV off on average (13% of the gap). That passed our check. Against 9 measured levels in insulators, which are less surely assigned, HSE06 gave a value for 7, and was 0.54 eV off on average (8% of the insulator's calculated gap), mostly too low. That missed our marks, but beat predicting no change between like cases. Against 36 measured valence offsets at insulators, HSE06 was 0.73 eV off on average (36% of their size), mostly too low. That missed our marks, but beat predicting no change between like cases. HSE06's isotropic hyperfine couplings were a median of 22% from 9 measured ones. That missed our marks, but beat predicting no change between like cases. For SiO₂ on 3C-SiC(001), the HSE06 barrier for electrons from the valence edge of 3C-SiC into amorphous SiO₂, as a mean over its interfaces, is 0.64 eV (11%) under one laboratory's measurement."], "members": [{"member": "a dangling bond on O, backed by one Si, at H174, 3.6 Å into the amorphous SiO₂ from interface 1, 3C-SiC(001) under SiO₂", "HSE06": 5.54, "HISS": 5.56, "r²SCAN": 5.46}, {"member": "a dangling bond on Si, backed by two C and one O, at H170, 0.7 Å into the 3C-SiC from interface 1, 3C-SiC(001) under SiO₂", "note": "At mid-gap HSE06 has the charge +1 when bare, and 0 with the passivant.", "HSE06": 3.43, "HISS": 3.54, "r²SCAN": 3.65}, {"member": "a dangling bond on Si, backed by two C and one O, at H171, 0.8 Å into the 3C-SiC from interface 1, 3C-SiC(001) under SiO₂", "note": "At mid-gap HSE06 has the charge +1 when bare, and 0 with the passivant.", "HSE06": 2.8, "HISS": 2.92, "r²SCAN": 3.02}, {"member": "a dangling bond on Si, backed by two C and one O, at H172, 0.8 Å into the 3C-SiC from interface 2, 3C-SiC(001) under SiO₂", "note": "At mid-gap HSE06 has the charge +1 when bare, and 0 with the passivant.", "HSE06": 2.65, "HISS": 2.76, "r²SCAN": 2.82}], "agreement": {"margin": 0.05, "all methods": {"on_each_member's_sign": {"agree": 4, "disagree": 0}, "on_each_pair's_order": {"agree": 6, "disagree": 0}}, "HISS against HSE06": {"on_each_member's_sign": {"agree": 4, "disagree": 0}, "on_each_pair's_order": {"agree": 6, "disagree": 0}, "mean_difference": 0.09, "mean_absolute_difference_as_percent_of_the_mean_size": 2.5, "mean_absolute_difference_in_changes_between_members_as_percent_of_their_mean_size": 3.2}, "r²SCAN against HSE06": {"on_each_member's_sign": {"agree": 4, "disagree": 0}, "on_each_pair's_order": {"agree": 6, "disagree": 0}, "mean_difference": 0.132, "mean_absolute_difference_as_percent_of_the_mean_size": 4.8, "mean_absolute_difference_in_changes_between_members_as_percent_of_their_mean_size": 10.2}}}, {"quantity": "the energy that passivation takes up, in eV, with atoms exchanged with their elements and the Fermi level at mid-gap in 3C-SiC", "methods_and_checks": ["Plane-wave PAW DFT, with waves that fade out about a cutoff of 510 eV and end at 561, the one k-point (¼, ¼, ¼) and 0.01 eV of Gaussian smearing. The meta-GGA r²SCAN and the screened hybrid HSE06 each relaxed all the atoms, at a fixed lattice. The learned potential PET-MAD proposed the forms. Each defect is in its lowest held charge, and a group such as OH is whole unless a note says otherwise. A layer's band edges are calculated apart, in the same functional on a k-mesh, and lined up by the potential at its inner atoms. They are the bulk material's, and lack a thin layer's confinement, though a monolayer's are those of the lone sheet. A crystal's have r²SCAN's shift from spin–orbit coupling, which nothing else has, and a glass's lie in the tails of its bands. Against 10 measured activation energies of H₂'s reaction with dangling bonds and of the H's loss, with zero-point terms, HSE06 was 0.35 eV off on average (16% of their size). That missed our marks, but beat predicting no change between like cases. The others' mean misses were: HISS 0.36 eV (17%), r²SCAN 0.39 eV (18%). At the Si and Ge of a channel, its barriers counted from H₂ in the gas were on average 0.33 eV too low (21%), and its energies to free an H atom 0.48 eV too high (18%). Some of the measured barriers count from H₂ dissolved in the oxide, which could move that first error by 0.1 eV (6%) either way. Those are all in Si, SiGe, SiC or SiO₂, and no other material's, passivant's or step's energy was checked. r²SCAN's anharmonic X–H stretches were on average 2.6% from 12 measured ones, some of them on free surfaces. That failed our check, as it did no better between like cases than predicting no change. Against 10 measured levels of dangling bonds at Si and SiC under SiO₂, HSE06 was 0.58 eV off on average (28% of the gap). That failed our check, as it did no better between like cases than predicting no change. On Si its +1/0 levels were on average 0.31 eV too low (28%), and its 0/−1 levels 0.13 eV too high (12%). On SiC those of a C adatom over a second-layer C, which may not be the measured centre, were 2.01 eV too high (62%). On the hollow site, which was tried afterwards, its +1/0 level was 0.43 eV too low (13%), and its 0/−1 level 0.92 eV too high (28%). Against 46 measured levels of main-group defects in bulk crystals, placed in the middle of such stacks' channels, HSE06 gave a value for 43, and was 0.13 eV off on average (7% of the gap). That missed our marks, but beat predicting no change between like cases. Against 24 measured levels of transition metals placed likewise, HSE06 was 0.18 eV off on average (13% of the gap). That passed our check. Against 9 measured levels in insulators, which are less surely assigned, HSE06 gave a value for 7, and was 0.54 eV off on average (8% of the insulator's calculated gap), mostly too low. That missed our marks, but beat predicting no change between like cases. Against 36 measured valence offsets at insulators, HSE06 was 0.73 eV off on average (36% of their size), mostly too low. That missed our marks, but beat predicting no change between like cases. HSE06's isotropic hyperfine couplings were a median of 22% from 9 measured ones. That missed our marks, but beat predicting no change between like cases. For SiO₂ on 3C-SiC(001), the HSE06 barrier for electrons from the valence edge of 3C-SiC into amorphous SiO₂, as a mean over its interfaces, is 0.64 eV (11%) under one laboratory's measurement."], "members": [{"member": "a dangling bond on O, backed by one Si, at H174, 3.6 Å into the amorphous SiO₂ from interface 1, 3C-SiC(001) under SiO₂", "HSE06": -3.27, "HISS": -3.3, "r²SCAN": -3.13}, {"member": "a dangling bond on Si, backed by two C and one O, at H170, 0.7 Å into the 3C-SiC from interface 1, 3C-SiC(001) under SiO₂", "note": "At mid-gap HSE06 has the charge +1 when bare, and 0 with the passivant.", "HSE06": -1.17, "HISS": -1.28, "r²SCAN": -1.32}, {"member": "a dangling bond on Si, backed by two C and one O, at H171, 0.8 Å into the 3C-SiC from interface 1, 3C-SiC(001) under SiO₂", "note": "At mid-gap HSE06 has the charge +1 when bare, and 0 with the passivant.", "HSE06": -0.54, "HISS": -0.66, "r²SCAN": -0.68}, {"member": "a dangling bond on Si, backed by two C and one O, at H172, 0.8 Å into the 3C-SiC from interface 2, 3C-SiC(001) under SiO₂", "note": "At mid-gap HSE06 has the charge +1 when bare, and 0 with the passivant.", "HSE06": -0.38, "HISS": -0.5, "r²SCAN": -0.49}], "agreement": {"margin": 0.05, "all methods": {"on_each_member's_sign": {"agree": 4, "disagree": 0}, "on_each_pair's_order": {"agree": 6, "disagree": 0}}, "HISS against HSE06": {"on_each_member's_sign": {"agree": 4, "disagree": 0}, "on_each_pair's_order": {"agree": 6, "disagree": 0}, "mean_difference": -0.095, "mean_absolute_difference_as_percent_of_the_mean_size": 7.1, "mean_absolute_difference_in_changes_between_members_as_percent_of_their_mean_size": 3.0}, "r²SCAN against HSE06": {"on_each_member's_sign": {"agree": 4, "disagree": 0}, "on_each_pair's_order": {"agree": 6, "disagree": 0}, "mean_difference": -0.065, "mean_absolute_difference_as_percent_of_the_mean_size": 10.1, "mean_absolute_difference_in_changes_between_members_as_percent_of_their_mean_size": 9.7}}}]}